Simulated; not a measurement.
{"fragment": "RhF", "formula": "RhF", "covered_by": "Zn*, 12 in the cell, or 11.9 a nm²", "face": "Rh(111)", "about": "Part of a network of reactions for the thermal atomic layer deposition of Rh on itself. The slab was cut from the crystal at rev-vdW-DF2's lattice (a = 3.811 Å), and is 6.6 Å thick, with its lowest 50% of atoms held. In rev-vdW-DF2's tests of this slab with Cl, CO and an adatom, a finer k-mesh than the energies' moved an energy of adsorption by up to 0.01 eV (0.6%), a wider cell (where the site was the same) by 0.04 eV (2.1%), and more held layers by 0.06 eV (3.0%), where the percentages are of those energies' mean size. The clean slab has no moment in rev-vdW-DF2, but r²SCAN+rVV10 has a magnetic state that is 3 meV an atom lower, which isn't used.", "method": "Plane-wave PAW DFT in our DFT code. rev-vdW-DF2 made the structures and vibrations, from starts that learned potentials proposed, and r²SCAN+rVV10, optB88-vdW and RPBE are single points on those structures. optB88-vdW is close kin to rev-vdW-DF2, so their agreement shows little. RPBE has no dispersion, so it binds large fragments too weakly, to the slab and to each other. A star marks what is adsorbed. Energies are electronic, with no zero-point energy unless they say so. PET-MAD ran with D3 dispersion. The slab is Rh64, with its lowest 32 atoms held, in a cell of 1.01 nm² by 22.5 Å, with a dipole correction. Its k-mesh is 2×2 shifted for structures and 3×3 shifted for energies, which are extrapolated from a Gaussian smearing of 0.2 eV. Each energy had a search for lower electronic states. rev-vdW-DF2's also tested for a magnet, and the other methods have spin only where it found one. In a bond or a structure the slab's atoms are marked (s) and the layer's (l), and z is from the slab's highest atom under the layer alone. Atoms count as bonded within 1.22 times the sum of their covalent radii plus 0.1 Å, and hollows of different stacking aren't told apart. Wavenumbers are with the slab held still, so by the reduced mass the stretch of a bond to one of its atoms is too low, by up to about half where that atom is much the lighter. The layer is held still too, so the stretch of a heavy atom's bond to one of its light atoms can be several times too low. The layer serves as the surface. Its atoms stay near their places in the lowest arrangement found in which all touch the slab, and none of the slab's moves by over about 1.8 Å. Each energy is taken against that layer alone. Whatever the equation names is added to the whole layer. Whether such a layer would form, or last at a process's temperature, isn't tested here.", "the_layer_alone_in_rev-vdW-DF2": {"copies_by_their_bonds": {"Zn to 3 Rh": 12}, "contacts_of_bonding_length_between_copies": {"Zn–Zn": 29}}, "known_errors": ["Against 9 binding energies of H, O and small molecules on Ru, Rh and Ir, derived from measurements, the mean absolute error was 0.33 eV (29% of the mean size) in rev-vdW-DF2, 0.49 (43%) in r²SCAN+rVV10, 0.33 (29%) in optB88-vdW and 0.29 (25%) in RPBE. In rev-vdW-DF2, all of them were too strong. RPBE's error is mostly that of NH₃ and two alkanes, which it binds too weakly or not at all. In rev-vdW-DF2, 7 differences between them of over 0.2 eV (0.61 on average) were 25% off, and 100% had the right sign. So rev-vdW-DF2 missed our pass mark (0.2 eV and 25%, with differences under 50% off and 85% right in sign). Trends between faces are barely tested. No measured case had a halogen, a precursor or a large ligand, or was on Mo or a compound.", "In all 26 whole reactions that were checked against tabulated enthalpies (of metal halides, carbonyls and RuO₄), all four methods put the way from the gaseous precursor to the film too far uphill, by a mean 1.6 to 1.9 eV a molecule (47% to 57% of the mean size). Their spread doesn't show this error, and how it's shared among the steps is unknown.", "That check is of clean faces. Among spectators only two values were checked, water's binding among O on Ru and CO's barrier to burning among O on Rh (with 0.44 of a layer, against the measured 0.5), and the mean absolute error was 0.18 eV (20% of the mean size) in rev-vdW-DF2, 0.33 (37%) in r²SCAN+rVV10, 0.18 (21%) in optB88-vdW and 0.27 (30%) in RPBE. These are too few for a pass.", "A lower arrangement may exist. A fragment that is no step's reactant has seldom had such a start.", "Of 161 random states and tops on covered faces, a search twice as long from another seed found one lower by over 0.1 eV for 29 (18%), by 1.12 eV at most, and only a higher one for 25. It found one for 1 of the 2 that had none.", "In 14 random cases with no spin in the narrower cells, VASP's r²SCAN+rVV10 gave the saddles' heights over their two ends within 0.008 eV of this program's on average (1.0% of their mean size), and 0.04 eV at worst."], "search": "The learned potential PET-MAD relaxed 40 starts, and then 16 changes to the lowest. Another learned potential relaxed the lowest again, with more starts. DFT relaxed 4 of the proposed structures.", "reaction": "Rh(solid) + HF(g) → RhF* + 0.5 H2(g)", "its_energy_eV": {"covered": {"rev-vdW-DF2": -0.4, "r²SCAN+rVV10": -0.7, "optB88-vdW": -0.5, "RPBE": -0.24, "range": "0.46 eV, 100% of their mean size (0.30 eV without RPBE)", "signs": "agree"}, "clean": {"rev-vdW-DF2": 1.03, "r²SCAN+rVV10": 1.02, "optB88-vdW": 0.92, "RPBE": 1.01}}, "rise_from_the_clean_face_eV": {"rev-vdW-DF2": -1.42, "r²SCAN+rVV10": -1.72, "optB88-vdW": -1.42, "RPBE": -1.25, "range": "0.47 eV, 32% of their mean size (0.30 eV without RPBE)", "signs": "agree"}, "in_rev-vdW-DF2": {"bonded": "Rh to 3 Rh and 4 Zn; F to 1 Zn", "bonded_on_the_clean_face": "Rh to 3 Rh", "bonds_to_the_slab_Å": {"Rh1–Zn(l)": [2.58, 2.59, 2.62, 2.71], "Rh1–Rh(s)": [2.65, 2.67, 2.69], "F2–Zn(l)": [1.97]}, "own_bonds_Å": {"Rh1–F2": 2.16}, "bader_charge_e": -0.73, "bader_charges_e": {"Rh1": -0.05, "F2": -0.68}, "work_function_eV": {"the_layer_alone": 4.59, "with_it": 4.95}, "wavenumbers_cm-1": "78 116 128 143 221 366", "structure_Å": "Rh1 0.00 0.00 2.15; F2 1.47 -0.54 3.63; Rh(s) 1.32 -0.87 -0.03; Rh(s) 0.00 1.46 -0.06; Rh(s) -1.29 -0.86 -0.02; Zn(l) -2.58 -0.14 2.11; Zn(l) 1.33 2.25 2.10; Zn(l) -1.34 2.21 2.13; Zn(l) 2.70 -0.20 2.13"}, "run_times": ["a search for a fragment's layers with the learned potential PET-MAD (84 atoms): 1,088 s on 16 vCPUs (AMD EPYC).", "anneals by molecular dynamics, and relaxations with a learned potential, and not DFT (76 atoms): 107 s on one shared H100.", "relaxations with a learned potential, and not DFT, 2 runs (76 to 78 atoms): 2 to 5 s each on one shared H100.", "rev-vdW-DF2 relaxation of a slab in our DFT code, 8 runs (76 to 78 atoms): 39 to 205 s each on 16 vCPUs (AMD EPYC, Intel Xeon).", "rev-vdW-DF2 single point on a slab in our DFT code, with a search for lower electronic states, 3 runs (76 to 78 atoms): 20 to 280 s each on 16 vCPUs (AMD EPYC).", "a search for a fragment's poses with the learned potential PET-MAD (78 atoms): 303 s on 16 vCPUs (Intel Xeon).", "r²SCAN+rVV10 single point on a slab in our DFT code, with a search for lower electronic states, 2 runs (76 to 78 atoms): 129 to 166 s each on 16 vCPUs (AMD EPYC).", "optB88-vdW single point on a slab in our DFT code, with a search for lower electronic states, 2 runs (76 to 78 atoms): 63 to 124 s each on 16 vCPUs (AMD EPYC, Intel Xeon).", "RPBE single point on a slab in our DFT code, with a search for lower electronic states, 2 runs (76 to 78 atoms): 34 to 81 s each on 16 vCPUs (AMD EPYC, Intel Xeon).", "rev-vdW-DF2 force constants of an adsorbate by finite differences in our DFT code (78 atoms): 300 s on 16 vCPUs (Intel Xeon)."]}